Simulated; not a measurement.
{"formula": "TlFeTeO6", "space_group": "P-31c", "property": "band gap", "method": {"name": "HSE06, without phonons or spin–orbit coupling, but for the values that name the coupling", "program": "dft", "known_error": "In our tests on 44 magnetic insulators of 3d metals, HSE06 missed the measured gap, mostly an edge of absorption, by 0.7 eV on average, and was usually too wide."}, "notes": ["Whether the gap is direct is judged in the zone of the magnetic cell, which is twice as large as the crystal's primitive cell and folds its bands.", "That is with the moments along c, and is only an estimate, since a magnet's band edges may be other states in the two methods.", "The remaining notes are on the crystal's structure and ground state.", "r²SCAN+U can choose the wrong magnetic order, or give one to a crystal that really has none."], "structure": {"cell": {"a": 5.201, "c": 9.397}, "sites": [["Tl", "2b", 0, 0, 0], ["Fe", "2c", "1/3", "2/3", 0.25], ["Te", "2d", "2/3", "1/3", 0.25], ["O", "12i", 0.0125, 0.3694, 0.6371]], "relaxed_in": "r²SCAN+U (U = 2.5 eV on Fe)", "starting_structure": "a guess, made by putting other elements into another crystal's structure, and relaxing or resizing it with learned potentials"}, "values": {"band_gap_eV": 1.91, "gap_type": "direct", "least_direct_gap_eV": 1.91, "band_gap_with_spin_orbit_eV": 1.92, "sizes_of_the_largest_moments_within_atomic_spheres_μB": {"Fe": 4.05}}, "ground_state": {"method": "r²SCAN+U", "program": "dft", "energy_above_hull_meV_per_atom": 13, "band_gap_eV": 0.95, "band_gap_with_spin_orbit_eV": 0.96, "magnetic_order": "antiferromagnetic"}, "notes_on_the_results": {"notes": ["The gap with spin–orbit coupling is HSE06's, plus the 0.01 eV that the coupling adds to the gap in r²SCAN+U on this structure."]}, "run_times": {"this_property": ["HSE06 single point with band energies (36 atoms, 16 k-points, bands at 6 k-points, spin-polarised): 3.4 min on 16 vCPUs (Intel Xeon)."]}}